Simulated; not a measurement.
{"series": "The residual resistivity of TiN (rock salt) with Cu on sites of Ti", "what_changes": "their number", "about": "These values are gathered from the members' own records, and the series may have further members that aren't given here. A pair of members is compared in the methods that have both. The methods disagree on it if two put it in opposite orders, each by more than any stated margin, and it's otherwise too close to tell if one is within that margin. Signs are counted likewise. A percentage is null where the mean size is within the margin. Agreement between methods doesn't show that they're right.", "quantities": [{"quantity": "the residual resistivity, in µΩ·cm", "methods_and_checks": ["The Kubo–Greenwood formula on plane-wave DFT in VASP, with our own extrapolation from an added scattering rate η to none, in three random supercells of about 200 sites, with their atoms at rest after relaxations by a learned potential and then PBEsol. The cells' scatter leaves a value unsure by several per cent or more, in all the methods alike, so close members' order is unsure. We didn't calculate whether a crystal would hold so much disorder. We compared about 680 of our results with about 3 defects for each 100 sites, in PBEsol, with the dilute limit by another method and program, which they needn't match exactly. In hosts with ample carriers, about 530 defects with no spin gave a median of 0.99 times that limit, with four fifths between 0.78 and 1.22 times, and all between 0.3 and 2.5. Another 70 weak scatterers, whose limit is under 5 µΩ·cm, gave 0.8 to 2.3 times, and 34 that were run with spin 0.2 to 1.9. In semimetals and other hosts with few carriers, 46 gave 0.1 to 3.3 times. That leaves out the cases that we call unresolved and ten whose guests lay in another place, and no larger amount was compared. The functionals share these errors, so their spread is no bound on them. This method narrowly passed its lab check on crystals. r²SCAN (or PBEsol, for three with moments) was off by a factor of 1.32 on average, where our limit for passing is 1.35, against the measured residual resistivities of 21 crystals with 2 to 26% of vacancies or solutes. It gave 0.6 to 1.3 times the measured value, but 3.5 times for one nitride whose perfect crystal is unstable. It put in the right order all ten pairs that differ only in amount, and whose measured values differ by over 20%. None had interstitials or exchanged atoms, and none was of NiAl, TiN, Ru, Mo, Rh or Ir."], "members": [{"member": "2.9 for each 100 of all its sites, which is 6% of its Ti sites", "r²SCAN": 22.2, "PBEsol": 22.5, "LDA": 22.7}, {"member": "12.0 for each 100 of all its sites, which is 24% of its Ti sites", "r²SCAN": 257.0, "PBEsol": 237.0, "LDA": 236.0}], "agreement": {"margin": 2.0, "all methods": {"on_each_member's_sign": {"agree": 2, "disagree": 0}, "on_each_pair's_order": {"agree": 1, "disagree": 0}}, "PBEsol against r²SCAN": {"on_each_member's_sign": {"agree": 2, "disagree": 0}, "on_each_pair's_order": {"agree": 1, "disagree": 0}, "mean_difference": -9.85, "mean_absolute_difference_as_percent_of_the_mean_size": 7.3, "mean_absolute_difference_in_changes_between_members_as_percent_of_their_mean_size": 8.6}, "LDA against r²SCAN": {"on_each_member's_sign": {"agree": 2, "disagree": 0}, "on_each_pair's_order": {"agree": 1, "disagree": 0}, "mean_difference": -10.2, "mean_absolute_difference_as_percent_of_the_mean_size": 7.7, "mean_absolute_difference_in_changes_between_members_as_percent_of_their_mean_size": 9.2}}}]}